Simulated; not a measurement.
{"formula": "Ba3Au4Sb2", "space_group": "C2/m", "property": "Mössbauer parameters", "of": {"nucleus": "121Sb"}, "method": {"name": "r²SCAN+rVV10", "program": "dft", "known_error": "In our tests its isomer shifts missed 16 measured ones by 0.5 mm/s on average, and its quadrupole couplings missed 83 measured ones of various elements, three of them Sb's, by 10% in the median."}, "notes": ["The parameters are for atoms at rest. Velocities are for the γ ray of 37.13 keV. The coupling is eQVzz, for the ground level's tabulated quadrupole moment Q of −543 mb (Stone, IAEA, INDC(NDS)-0833, 2021).", "The isomer shift is against InSb, from the density at the nucleus by a straight line that is fitted to the measured shifts of 16 sites. In our tests that line put InSb itself at +0.47 mm/s, and not at zero. How well it ranks similar crystals hasn't been tested.", "Spin–orbit coupling is left out, which can move the gradients at and beside Au and Sb. In our tests it moved some heavy elements' by next to nothing, and Bi's in Bi₂Se₃ by over half."], "structure": {"cell": {"a": 12.272, "b": 4.754, "c": 9.494, "beta": 104.89}, "sites": [["Ba", "2a", 0, 0, 0], ["Ba", "4i", 0.3354, 0, 0.3303], ["Au", "4i", 0.0554, 0, 0.3899], ["Au", "4i", 0.2777, 0, 0.9434], ["Sb", "4i", 0.3894, 0, 0.7187]], "relaxed_in": "r²SCAN+rVV10", "starting_structure": "a calculated one from the Alexandria database"}, "values": {"sites": {"Sb": {"isomer_shift_mm_per_s": 0.77, "quadrupole_coupling_mm_per_s": 10.2, "Vzz_1e21_V_per_m2": -23.3, "asymmetry": 0.32, "Vzz_axis": "at 90° to its shortest bond (to Au)"}}}, "ground_state": {"method": "r²SCAN+rVV10", "program": "dft", "energy_above_hull_meV_per_atom": 45, "magnetic_order": "none"}, "notes_on_the_results": {"notes": ["By Löwdin's projections, Sb's valence shell holds 1.58 s and 3.87 p electrons, of which the p orbital along the axis of Vzz holds 1.43 electrons, and the two across it 1.22 each on average. These counts move charge from anions to cations, so they compare only between sites with like neighbours, and to about 0.03 electron. In our tests such counts followed large changes of a gradient, but not always those of about 10%. In a few test crystals an s electron was worth about −19 mm/s of shift, and a p electron +1."]}, "run_times": {"this_property": ["r²SCAN+rVV10 single point with electric field gradients, 2 runs (9 atoms): 24 s (768 k-points) and 50 s (1,600 k-points) on 16 vCPUs (AMD EPYC).", "r²SCAN+rVV10 single point (9 atoms, 384 k-points): 25 s on 16 vCPUs (AMD EPYC).", "Together these used 26 vCPU-minutes."]}}